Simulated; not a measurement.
{"material": "amorphous SiO₂/largely crystalline HfO₂ with an oxide layer of 75% Ti and 25% Sr", "family": "dipole layers between amorphous silica and largely crystalline hafnia", "design": {"dopant": "Ti", "codopant": "Sr", "share": 25}, "added_cations_1e14_per_cm2": {"Sr": 1.81, "Ti": 5.44}, "method": "Learned potentials made this structure. NEP89 quenched the two films, and PET-MAD relaxed them, and then, with every mass set to 25 u, melted the middle of the stack at 5000 K, held it at 3200 K for 4.5 ps, cooled it to 1400 K in 9 ps and then to 100 K, and relaxed it. r²SCAN at 500 eV (PAW, Γ point, dipole correction) then relaxed it for up to 12 steps, towards 0.12 eV/Å. Atoms tagged 0 stayed where the potentials put them, and those tagged 2 moved as one body. The undoped stacks' and crystalline oxides' values were calculated beforehand in the DFT code, with the same PAW files. A threshold shift is the vacuum step of a blank, which is the same stack with a layer of HfO₂, less this stack's.", "check_against_measurements": "This method missed its check: for six elements, differences between mean shifts were 0.32 V off, where 0.25 was allowed and predicting no change gives 0.44. That supports a large change's direction, and not its size. The other quantities are unchecked. Measured with Sr alone, in other stacks: the most negative of five caps of unknown dose (Kirsch et al., Applied Physics Letters, 2008), whose shifts were 0.25 to 0.6 V in size (Sivasubramani et al., VLSI Symposium 2007). Measured with Ti alone, in other stacks: about +0.25 V for 1 nm of its oxide (Maeng et al., Applied Physics Letters 96, 082905, 2010).", "limits": "There is no silicon channel, gate metal or fixed charge, and the layer was put at the interface by hand. The potentials have no explicit long-range electrostatics. PET-MAD's energies favour large dipoles more than r²SCAN's do, so it probably exaggerates differences between layers. The slab's free faces can set its gap. The melt's height is fixed by an assumed volume for each oxide, which the added thickness mostly repeats.", "note": "This is one small glass. Its step scatters from glass to glass by 0.6 to 1.2 V, depending on the layer, so only the mean of many is a prediction. A state's shares are as the DFT code divides it among the atoms, and another division would give other shares.", "zero_of_the_shifts": "The blank only adds HfO₂ to HfO₂, which should shift nothing, yet its vacuum step lies 0.26 ± 0.05 V from that of the stack with no layer, for an unknown cause. So the zero of these shifts is unsure by about that much, and those from the blank were mostly more negative than the measured ones.", "threshold_shift_of_all_cells_V": {"mean": -0.443, "standard_error": 0.079, "cells": 128, "mean_from_the_stack_with_no_layer": -0.178}, "r2SCAN": {"vacuum_step_hafnia_less_silica_eV": -1.563, "slab_gap_eV": 3.023, "highest_filled_state_shares": {"O": 0.93, "Si": 0.05, "Hf": 0.0, "Sr": 0.02, "Ti": 0.0}, "lowest_empty_state_shares": {"O": 0.2, "Si": 0.0, "Hf": 0.02, "Sr": 0.0, "Ti": 0.77}, "threshold_shift_V": 0.392, "largest_force_left_eV_per_angstrom": 0.047, "dopants": {"Sr": {"effective_coordination_number": 5.25, "oxygen_bond_angstrom": 2.557, "share_of_its_oxygens_on_Si": 0.45, "share_of_its_oxygens_on_Hf": 0.36}, "Ti": {"effective_coordination_number": 4.05, "oxygen_bond_angstrom": 1.854, "share_of_its_oxygens_on_Si": 0.2, "share_of_its_oxygens_on_Hf": 0.45}}, "Si_O_Si_bridges": 45, "oxygens_on_one_Si": 6, "O_O_bonds": 0}, "structure_from_the_learned_potentials": {"cell_angstrom": [10.5, 10.5, 29.0], "elements": "O O O O O Si Si O O O O O O O Si O O Si O O O Si Si Si Si O O Si O O O Si O Si O O O O O O O Si O O O Si O Si O O Si Si O O Si O Si O O Si Si O O O Si O Si O O Si O Si Hf Hf Hf Hf Hf O O O O Hf O O Hf O Hf Hf Hf O O O O Hf O Hf O O O O O O O O O O O O O O O Hf Hf O Hf O Hf O O O Hf O Hf O O O O Hf O Hf O Hf Hf Hf O O O O O O O O O Hf Sr O O O O O Ti Ti Ti O Sr Ti O O O O O O O Ti Ti O", "tags": "1110111100111110000111101000101100000110110110000100000100101100011000012121212121222121221112221112222122112112122122121111221111112122122122111111111111111111111111", "positions_angstrom": [[4.711, 10.497, 11.73], [2.248, 7.977, 10.544], [2.03, 4.873, 10.171], [6.349, 4.383, 5.784], [7.063, 8.973, 9.343], [1.628, 8.191, 12.011], [1.448, 5.017, 11.692], [5.089, 7.362, 11.898], [3.03, 7.819, 6.136], [0.044, 4.913, 8.514], [10.403, 0.307, 9.916], [8.058, 3.227, 12.142], [8.488, 10.057, 11.505], [6.49, 5.2, 11.619], [3.576, 0.973, 11.147], [4.617, 9.996, 6.304], [5.6, 1.878, 5.79], [1.66, 4.864, 8.571], [2.139, 3.711, 7.538], [1.248, 6.568, 12.374], [7.667, 7.512, 11.482], [6.521, 3.536, 11.636], [2.482, 9.12, 9.419], [7.954, 4.515, 6.048], [6.301, 6.685, 11.064], [3.749, 8.804, 8.485], [10.024, 2.492, 7.47], [2.183, 3.877, 5.917], [6.418, 2.966, 10.085], [4.959, 3.397, 7.863], [6.612, 9.305, 13.34], [9.503, 3.026, 11.482], [3.728, 3.622, 5.488], [8.817, 10.15, 6.184], [9.662, 0.844, 5.452], [1.021, 2.878, 5.322], [1.15, 9.013, 8.483], [5.392, 3.201, 12.662], [6.26, 6.588, 9.426], [2.187, 6.271, 7.975], [0.053, 4.229, 11.804], [2.609, 2.896, 13.515], [5.723, 0.973, 8.263], [9.514, 8.359, 9.841], [2.584, 0.007, 10.253], [6.803, 7.678, 8.335], [1.872, 5.429, 5.509], [10.202, 9.527, 8.967], [5.679, 7.827, 7.166], [2.806, 1.724, 12.392], [5.149, 3.364, 6.236], [10.038, 2.383, 5.842], [9.385, 9.998, 7.685], [8.171, 4.303, 7.664], [5.798, 0.552, 6.681], [4.038, 2.058, 10.028], [9.48, 3.697, 8.412], [8.848, 3.365, 5.302], [10.106, 1.605, 12.056], [4.233, 8.568, 6.971], [8.117, 8.773, 10.583], [9.283, 3.058, 9.87], [7.244, 10.468, 6.301], [8.555, 5.945, 5.532], [9.135, 7.288, 6.251], [2.579, 4.38, 12.699], [5.311, 2.348, 9.074], [8.223, 7.359, 7.61], [0.26, 7.228, 6.428], [1.817, 6.752, 6.464], [8.934, 8.699, 5.449], [10.038, 0.101, 11.477], [0.916, 1.284, 23.262], [4.868, 4.665, 19.558], [3.511, 3.035, 22.177], [10.393, 8.417, 19.577], [8.759, 6.534, 22.154], [3.703, 3.076, 20.042], [2.394, 4.783, 21.881], [3.526, 1.246, 17.864], [7.639, 4.785, 21.869], [3.743, 3.008, 16.778], [4.881, 3.039, 23.65], [7.324, 10.029, 23.687], [6.176, 1.283, 23.273], [8.931, 9.944, 19.989], [3.512, 6.536, 22.174], [7.529, 3.16, 18.54], [8.757, 10.034, 22.153], [2.068, 3.032, 23.698], [5.514, 7.378, 15.003], [1.579, 8.183, 18.48], [6.265, 2.935, 20.039], [6.176, 4.784, 23.27], [10.126, 3.034, 23.629], [0.92, 4.782, 23.264], [0.923, 10.202, 19.826], [6.056, 10.305, 19.289], [6.651, 5.125, 18.695], [4.921, 1.291, 21.692], [4.921, 8.285, 21.69], [7.325, 6.535, 23.685], [2.066, 6.535, 23.691], [3.643, 10.017, 19.887], [7.64, 8.284, 21.866], [10.168, 1.288, 21.672], [6.643, 9.346, 16.551], [8.924, 3.001, 20.057], [10.169, 8.288, 21.674], [3.693, 3.088, 14.761], [8.353, 1.281, 18.158], [6.177, 8.282, 23.269], [8.079, 6.512, 18.27], [7.324, 3.036, 23.687], [0.92, 8.286, 23.261], [4.099, 6.53, 20.025], [3.509, 10.038, 22.173], [4.88, 10.038, 23.645], [9.15, 8.352, 17.932], [2.065, 10.035, 23.694], [2.183, 10.219, 18.2], [9.307, 6.566, 19.954], [4.868, 1.459, 19.48], [6.828, 7.91, 19.032], [10.127, 6.536, 23.628], [4.88, 6.536, 23.65], [0.922, 2.8, 19.538], [4.962, 8.372, 19.548], [2.796, 9.208, 16.507], [2.514, 6.523, 17.558], [5.63, 2.632, 17.692], [0.086, 4.538, 19.631], [8.757, 3.035, 22.154], [10.161, 1.289, 19.428], [2.393, 1.287, 21.879], [10.168, 4.783, 21.676], [9.178, 4.636, 18.112], [2.395, 8.288, 21.88], [4.919, 4.789, 21.691], [0.617, 6.051, 16.577], [10.124, 10.04, 23.627], [7.64, 1.284, 21.876], [1.547, 5.655, 19.068], [7.67, 9.826, 18.243], [4.728, 5.354, 13.663], [2.748, 8.64, 13.068], [4.258, 9.77, 14.635], [4.347, 7.777, 17.715], [8.156, 6.114, 16.283], [2.794, 6.349, 15.428], [9.628, 4.99, 16.041], [2.261, 9.543, 14.796], [1.103, 6.555, 14.754], [0.584, 0.825, 17.561], [8.065, 8.02, 14.653], [4.976, 8.659, 16.027], [1.77, 3.132, 16.79], [0.456, 9.369, 12.098], [1.413, 0.533, 15.017], [10.024, 5.598, 14.385], [3.844, 4.824, 17.717], [0.723, 8.277, 14.763], [1.158, 2.866, 14.21], [4.999, 9.114, 12.92], [0.637, 2.141, 15.853], [9.565, 3.13, 15.961]]}, "structure_after_r2SCAN": {"cell_angstrom": [10.5, 10.5, 29.0], "elements": "O O O O O Si Si O O O O O O O Si O O Si O O O Si Si Si Si O O Si O O O Si O Si O O O O O O O Si O O O Si O Si O O Si Si O O Si O Si O O Si Si O O O Si O Si O O Si O Si Hf Hf Hf Hf Hf O O O O Hf O O Hf O Hf Hf Hf O O O O Hf O Hf O O O O O O O O O O O O O O O Hf Hf O Hf O Hf O O O Hf O Hf O O O O Hf O Hf O Hf Hf Hf O O O O O O O O O Hf Sr O O O O O Ti Ti Ti O Sr Ti O O O O O O O Ti Ti O", "tags": "1110111100111110000111101000101100000110110110000100000100101100011000012121212121222121221112221112222122112112122122121111221111112122122122111111111111111111111111", "positions_angstrom": [[4.69, 10.46, 11.717], [2.218, 7.886, 10.483], [2.05, 4.797, 10.156], [6.349, 4.383, 5.784], [7.047, 8.936, 9.381], [1.568, 8.042, 11.936], [1.389, 4.9, 11.637], [5.058, 7.314, 11.784], [3.03, 7.819, 6.136], [0.044, 4.913, 8.514], [10.38, 0.274, 9.951], [8.019, 3.172, 12.122], [8.485, 9.934, 11.551], [6.41, 5.123, 11.611], [3.558, 0.918, 11.104], [4.617, 9.996, 6.304], [5.6, 1.878, 5.79], [1.66, 4.864, 8.571], [2.139, 3.711, 7.538], [1.137, 6.439, 12.27], [7.678, 7.383, 11.451], [6.491, 3.458, 11.608], [2.474, 9.072, 9.409], [7.954, 4.515, 6.048], [6.282, 6.599, 11.012], [3.749, 8.804, 8.485], [10.024, 2.492, 7.47], [2.183, 3.877, 5.917], [6.411, 2.931, 10.054], [4.959, 3.397, 7.863], [6.545, 9.131, 13.315], [9.448, 2.924, 11.449], [3.728, 3.622, 5.488], [8.817, 10.15, 6.184], [9.662, 0.844, 5.452], [1.021, 2.878, 5.322], [1.15, 9.013, 8.483], [5.354, 3.059, 12.602], [6.282, 6.529, 9.379], [2.187, 6.271, 7.975], [0.013, 4.11, 11.74], [2.456, 2.729, 13.457], [5.723, 0.973, 8.263], [9.517, 8.328, 9.819], [2.568, -0.055, 10.239], [6.803, 7.678, 8.335], [1.872, 5.429, 5.509], [10.202, 9.527, 8.967], [5.679, 7.827, 7.166], [2.694, 1.626, 12.298], [5.149, 3.364, 6.236], [10.038, 2.383, 5.842], [9.385, 9.998, 7.685], [8.171, 4.303, 7.664], [5.798, 0.552, 6.681], [4.012, 2.021, 10.001], [9.48, 3.697, 8.412], [8.848, 3.365, 5.302], [10.023, 1.515, 12.073], [4.233, 8.568, 6.971], [8.123, 8.681, 10.593], [9.247, 2.998, 9.839], [7.244, 10.468, 6.301], [8.555, 5.945, 5.532], [9.135, 7.288, 6.251], [2.45, 4.248, 12.704], [5.289, 2.333, 9.061], [8.223, 7.359, 7.61], [0.26, 7.228, 6.428], [1.817, 6.752, 6.464], [8.934, 8.699, 5.449], [10.018, 0.01, 11.502], [0.7, 0.778, 23.072], [4.681, 4.173, 19.392], [3.295, 2.528, 21.987], [10.2, 7.908, 19.383], [8.543, 6.028, 21.964], [3.507, 2.584, 19.854], [2.178, 4.277, 21.692], [3.336, 0.789, 17.709], [7.423, 4.279, 21.68], [3.566, 2.571, 16.656], [4.666, 2.532, 23.461], [7.108, 9.523, 23.497], [5.96, 0.777, 23.084], [8.728, 9.438, 19.817], [3.296, 6.03, 21.985], [7.331, 2.68, 18.346], [8.541, 9.528, 21.963], [1.852, 2.526, 23.508], [5.42, 7.032, 14.866], [1.392, 7.736, 18.272], [6.075, 2.434, 19.858], [5.96, 4.278, 23.081], [9.91, 2.528, 23.439], [0.704, 4.276, 23.074], [0.695, 9.71, 19.648], [5.846, 9.801, 19.135], [6.45, 4.634, 18.506], [4.705, 0.784, 21.502], [4.705, 7.778, 21.5], [7.109, 6.028, 23.495], [1.85, 6.029, 23.501], [3.429, 9.53, 19.714], [7.424, 7.778, 21.676], [9.952, 0.782, 21.482], [6.477, 8.937, 16.408], [8.705, 2.52, 19.867], [9.953, 7.782, 21.484], [3.565, 2.845, 14.67], [8.15, 0.793, 17.98], [5.962, 7.776, 23.079], [7.867, 6.023, 18.092], [7.108, 2.529, 23.497], [0.704, 7.779, 23.072], [3.88, 6.037, 19.83], [3.293, 9.531, 21.984], [4.664, 9.531, 23.456], [8.954, 7.863, 17.75], [1.849, 9.529, 23.505], [1.983, 9.781, 18.058], [9.079, 6.07, 19.774], [4.679, 0.969, 19.306], [6.627, 7.419, 18.868], [9.911, 6.029, 23.438], [4.664, 6.03, 23.46], [0.702, 2.322, 19.386], [4.764, 7.891, 19.374], [2.679, 8.862, 16.37], [2.342, 6.062, 17.436], [5.439, 2.172, 17.524], [-0.137, 4.059, 19.444], [8.541, 2.529, 21.964], [9.954, 0.813, 19.247], [2.177, 0.781, 21.689], [9.952, 4.277, 21.486], [8.978, 4.167, 17.906], [2.179, 7.782, 21.691], [4.703, 4.283, 21.501], [0.441, 5.622, 16.427], [9.908, 9.534, 23.438], [7.424, 0.778, 21.686], [1.3, 5.221, 18.926], [7.479, 9.345, 18.108], [4.607, 5.137, 13.598], [2.715, 8.403, 12.992], [4.176, 9.486, 14.582], [4.153, 7.325, 17.545], [7.957, 5.676, 16.097], [2.638, 6.018, 15.316], [9.447, 4.586, 15.835], [2.15, 9.228, 14.686], [0.938, 6.232, 14.655], [0.392, 0.399, 17.394], [7.918, 7.633, 14.504], [4.818, 8.278, 15.905], [1.593, 2.725, 16.702], [0.453, 9.264, 12.08], [1.301, 0.233, 14.844], [9.847, 5.321, 14.215], [3.655, 4.374, 17.575], [0.61, 7.967, 14.664], [1.016, 2.645, 14.143], [4.944, 9.005, 12.835], [0.478, 1.765, 15.726], [9.394, 2.729, 15.763]]}, "run_times": ["melt and quench of 2 cells with the learned potential PET-MAD, 64 runs (166 atoms): 2,059 to 6,243 s each on 4 vCPUs (AMD EPYC, Intel Xeon).", "r²SCAN relaxation, 128 runs (166 atoms): 95 to 902 s each on 16 vCPUs (AMD EPYC, Intel Xeon).", "HSE06 single point, 4 runs (166 atoms): 474 to 616 s each on 16 vCPUs (AMD EPYC)."]}